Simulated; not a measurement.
{"formula": "Sc4As3Se", "space_group": "Cmmm", "property": "electron–phonon coupling and superconductivity", "method": {"name": "Harmonic phonons and their coupling to the electrons by linear response in r²SCAN, without spin–orbit coupling, and then the isotropic Eliashberg equations, with an assumed μ* of 0.13, the conventional value (arXiv:cond-mat/9604124), which we take at the phonons' root mean square energy", "program": "dft", "known_error": "In our tests on 39 superconductors it gave 0.3 to 5.5 times the measured transition temperature, and typically 1.3 times, on 20 its λ was typically 1.5 times the value inferred from experiment, and a few metals that hardly superconduct, or don't, got transitions of up to 12 K."}, "notes": ["The mesh of phonons stands for a supercell 12 Å wide. The electrons' smearing of 0.4 eV, with which the phonons were calculated, can hide a weak charge-density wave. For the sums over the Fermi surface, the phonons and their coupling were interpolated onto a much denser mesh.", "A transition temperature of zero means that none was found down to 0.1 K."], "caution": "Some of these results are doubtful; see the notes after them.", "structure": {"cell": {"a": 7.749, "b": 10.932, "c": 3.865}, "sites": [["Sc", "4g", 0.2578, 0, 0], ["Sc", "4j", 0, 0.2533, 0.5], ["As", "2c", 0.5, 0, 0.5], ["As", "4e", 0.25, 0.25, 0], ["Se", "2d", 0, 0, 0.5]], "relaxed_in": "r²SCAN", "starting_structure": "a calculated one from the Alexandria database"}, "values": {"electron_phonon_coupling_lambda": 0.18, "lambda_by_the_element_that_moves": {"Sc": 0.1, "As": 0.06, "Se": 0.02}, "three_lowest_branches_share_of_lambda_percent": 9, "most_strongly_coupled_share_of_the_zone_that_gives_half_of_lambda_percent": 37, "superconducting_temperature_K": 0.0, "superconducting_temperature_at_other_mu_star_K": {"0.10": 0, "0.16": 0}, "superconducting_temperature_anisotropic_K": 0.0, "sommerfeld_coefficient_with_phonon_enhancement_mJ_per_K2_per_mol_of_formula_units": 5.4, "states_of_both_spins_at_fermi_level_per_eV_per_atom": 0.24, "plasma_energy_eV": 3.8, "root_mean_square_fermi_speed_1e6_m_per_s": 0.69, "coupling_weighted_logarithmic_mean_phonon_energy_meV": 24, "coupling_weighted_root_mean_square_phonon_energy_meV": 26, "lambda_times_mean_square_phonon_energy_meV2": 110, "phonon_energy_below_which_half_of_lambda_lies_meV": 27, "highest_phonon_energy_meV": 34}, "ground_state": {"method": "r²SCAN", "program": "dft", "energy_above_hull_meV_per_atom": 1, "magnetic_order": "none"}, "notes_on_the_results": {"notes": ["With an eighth of the points on the mesh for the Fermi surface, λ comes out 2% higher. The full mesh's density of states is within 3% of the converged one. The phonons' own mesh wasn't refined. At q = (0, 0, 0.5), q = (0, 1, 0.5) and q = (0.5, 0.5, 0.5) in the reciprocal axes of the cell that is given, where a distortion would double the primitive cell, the phonons are merely interpolated, so an instability there could be missed."]}, "run_times": {"this_property": ["r²SCAN single point, 2 runs (8 atoms): 5 s (54 k-points) and 26 s (600 k-points) on 4 vCPUs (Intel Xeon).", "r²SCAN relaxation (8 atoms, 240 k-points, 2 steps): 7 s on 4 vCPUs (Intel Xeon 6975P-C).", "r²SCAN DFPT electron–phonon coupling with its ground state, Boltzmann resistivity and Eliashberg equations (8 atoms, 324 k-points, 12-point q-mesh, 6,144-point fine k- and q-mesh): 80 min on 60 vCPUs (Intel Xeon).", "Together these used 80 vCPU-hours."]}}